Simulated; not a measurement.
{"formula": "Zr3Pd4Ga4", "space_group": "Immm", "property": "optical response and colour of a metal", "method": {"name": "r²SCAN", "program": "dft", "known_error": "In our tests on 21 metals, its reflectance near 633 nm missed the measured one by 4 percentage points in the median, but by 19 to 28 in copper, TiN and AuAl₂, and in an earlier test by 38 in VN."}, "notes": ["The spectrum is that of independent particles, without local fields or spin–orbit coupling. The free electrons' damping isn't calculated, but taken as 0.1 eV. The transitions between bands are smeared by 0.1 eV, and their lifetimes, which would smooth peaks and dips, are left out.", "A reflectance is a flat surface's at normal incidence, and the colour is that of its mirror reflection in daylight. They and ε are means over polarisations. The film is free-standing and has that mean ε, and the sunlight is AM1.5G. The sphere is far smaller than the wavelength, and a value for a range is a mean over photon energy.", "The lowest plasmon is taken as the first energy at which ε₁ rises through zero with an ε₂ under 2, or under 5 if that zero is sharp. The strongest peak of energy loss can lie far higher. Over 8 eV ε₁ often grazes zero, so the plasmon can be many eV wide, and another zero could have counted. Its energy hasn't been tested against measurement."], "values": {"unscreened_plasma_energy_of_free_electrons_eV": 4.08, "least_unscreened_plasma_energy_over_polarisations_eV": 1.98, "polarisation_of_plasmon_and_onset": "along a", "lowest_plasmon_eV": 13.28, "interband_onset_eV": null, "reflectance_percent": {"450 nm": 51, "550 nm": 56, "633 nm": 59, "650 nm": 59}, "permittivity_at_633_nm": {"ε1": -2.6, "ε2": 20}, "interband_ε2": {"0.5 eV": 77, "0.75 eV": 55, "1 eV": 40, "1.25 eV": 27, "1.5 eV": 22, "2 eV": 19, "3 eV": 12, "5 eV": 11}, "plasmonic_quality_−ε1/ε2_at_633_nm": 0.13, "colour_CIELAB": {"L*": 80, "a*": 0, "b*": 5, "C*": 5}, "sunlight_absorbed_by_an_opaque_piece_percent": 40, "daylight_through_a_10_nm_film_percent": 24, "width_of_hyperbolic_range_eV": 0.0, "absorption_of_a_small_sphere_in_water_um2_per_um3": {"400 to 700 nm": 17, "700 to 1350 nm": 4.8}, "mean_interband_ε2_from_800_to_2500_nm": 42}, "structure": {"cell": {"a": 3.107, "b": 4.371, "c": 27.48}, "sites": [["Zr", "2a", 0, 0, 0], ["Zr", "4j", 0.5, 0, 0.3618], ["Pd", "4i", 0, 0, 0.4517], ["Pd", "4j", 0.5, 0, 0.1875], ["Ga", "4i", 0, 0, 0.2644], ["Ga", "4j", 0.5, 0, 0.0946]], "relaxed_in": "r²SCAN", "starting_structure": "a calculated one from the Alexandria database"}, "ground_state": {"method": "r²SCAN", "program": "dft", "energy_above_hull_meV_per_atom": 104, "magnetic_order": "none"}, "notes_on_the_results": {"notes": ["The free electrons' plasma energy is 4.08 eV (5.5 along a, 4.0 along b and 2.0 along c). The plasmon is given for light polarised along a, where the crystal conducts best. That polarisation's ε₁ first rises through zero at 3.54 eV, but with an ε₂ of 10 that is too damped to count as a plasmon. The lowest zero that is sharp, or has little loss, is the plasmon at 13.28 eV.", "For light polarised along a, the ε₂ of the transitions between bands is already over 1 at 0.3 eV, the lowest energy that is looked at, so no onset is given. A clear window, in which it stays under 1 just above the plasmon, is looked for only where the plasmon lies under 5 eV.", "At 633 nm, by axis, ε is −8.6 + 14i along a, −5.9 + 23i along b and 6.6 + 23i along c. Depending on the polarisation, it reflects 63% along a, 61% along b and 52% along c, a contrast of 11 points.", "The absorption of a small sphere of it in water has no strong, clear peak between 0.5 and 5 eV, but rises to 45 μm² per μm³ by 5 eV. The sphere's plasmon needs ε₁ near −3.5 and a small ε₂.", "From 1.23 eV to 2.69 eV, ε₁ is negative for one polarisation and positive for another, and that is the widest of several such stretches. But to count as hyperbolic it has to be larger in size than ε₂ in both, and no such range is 0.05 eV wide. Within that stretch it comes nearest at 1.72 eV, where ε is −15 + 16i along a, 5.5 + 25i along b and 9.0 + 21i along c."]}, "run_times": {"this_property": ["r²SCAN single point with independent-particle optics (11 atoms, 384 k-points, 192-point k-mesh for the optics, 175 bands, k·p interpolation between the k-points): 3.3 min on 4 vCPUs (Intel Xeon)."]}}